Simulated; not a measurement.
{"step": "CHCCH* + O* → CHCC* + OH*", "face": "Mo(321)", "about": "Part of a network of reactions for the thermal atomic layer deposition of Mo on itself. The slab was cut from the crystal at rev-vdW-DF2's lattice (a = 3.149 Å), and is 8.2 Å thick, with its lowest 45% of atoms held. It has narrow (110) terraces, between close-packed steps. In rev-vdW-DF2's tests of this slab with Cl, CO and an adatom, a finer k-mesh than the energies' moved an energy of adsorption by up to 0.02 eV (0.9%), a wider cell (where the site was the same) by 0.010 eV (0.5%), and more held layers by 0.007 eV (0.4%), where the percentages are of those energies' mean size.", "method": "Plane-wave PAW DFT in our DFT code. rev-vdW-DF2 made the structures and vibrations, from starts that learned potentials proposed, and r²SCAN+rVV10, optB88-vdW and RPBE are single points on those structures. optB88-vdW is close kin to rev-vdW-DF2, so their agreement shows little, and RPBE has no dispersion, so it binds large fragments too weakly. A star marks what is adsorbed. Each fragment is alone in its cell on a clean face, where a film that grows is crowded and rough. Energies are electronic, with no zero-point energy unless they say so. The slab is Mo66, with its lowest 30 atoms held, in a cell of 1.11 nm² by 22.5 Å, with a dipole correction. Its k-mesh is 2×2 shifted for structures and 3×3 for energies, which are extrapolated from a Gaussian smearing of 0.2 eV. Each energy had a search for lower electronic states. rev-vdW-DF2's also tested for a magnet, and the other methods have spin only where it found one. Wavenumbers are with the slab held still, so by the reduced mass the stretch of a bond to one of its atoms is too low, by up to about half where that atom is much the lighter. Reactants and products are each at their lowest found, and apart, from runs that aren't among those timed here. Atoms count as bonded within 1.22 times the sum of their covalent radii plus 0.1 Å, and hollows of different stacking aren't told apart.", "search": "The learned potential PET-MAD began 18 scans and 40 guesses with the bonds half made, and refined the lowest, which it also tried at 24 other places. Another learned potential climbed from 32 copies of the lowest tops. DFT tried 2 of the lowest paths, and a lower one may exist. Moves between sites and conformers are taken to be faster than the step. One calculator jumped between all these structures, which is the likely cause of any warning on its trajectory's energy.", "known_errors": ["Against 15 barriers of small molecules on Ru, Rh, Ir and NiAl, derived from measurements (three are those of functionals that match molecular beams, one of them RPBE), the mean absolute error was 0.41 eV (46% of the mean size) in rev-vdW-DF2, 0.50 (55%) in r²SCAN+rVV10, 0.35 (39%) in optB88-vdW and 0.16 (18%) in RPBE. On average rev-vdW-DF2 put the 7 from the gas 0.56 eV (77%) too low, the 5 splittings on the surface 0.29 eV (31%) too low and the 3 recombinations 0.28 eV (22%) too high. In rev-vdW-DF2, 29 differences between them of over 0.2 eV (0.87 on average) were 58% off, and 86% had the right sign. So rev-vdW-DF2 missed our pass mark (0.2 eV and 25%, with differences under 50% off and 85% right in sign). RPBE met it. Trends between faces are barely tested. No measured case had a halogen, a precursor or a large ligand, or was on Mo or a silicide.", "A random 162 steps were searched again on PET-MAD alone, about three times as hard and from another seed. In rev-vdW-DF2 its top was over 0.1 eV lower (about 14% of a typical barrier) in 24, and that much higher in 11. Only 10 of the lower ones were converged saddles that lead to the products, and those were at most 0.5 eV lower.", "As a test of the program alone, VASP made r²SCAN+rVV10 single points on the same structures for 1099 steps of smaller fragments without spin. Its barriers differed from our DFT code's by a mean 0.004 eV (0.6% of their mean size), and by at most 0.03."], "outcome": "The top is a saddle that was converged on DFT's forces, with a negative curvature along its mode. DFT relaxations from its two sides gave the structures before and after it. Those could stop at 0.05 eV/Å, so either may be a shelf and no true minimum.", "top_above_the_reactants_eV": {"rev-vdW-DF2": 1.38, "r²SCAN+rVV10": 1.44, "optB88-vdW": 1.43, "RPBE": 1.33, "range": "0.11 eV, 8% of their mean size (0.06 eV without RPBE)"}, "reaction_energy_eV": {"rev-vdW-DF2": 0.29, "r²SCAN+rVV10": 0.28, "optB88-vdW": 0.25, "RPBE": 0.12, "range": "0.17 eV, 72% of their mean size (0.04 eV without RPBE)", "signs": "agree"}, "rates": {"about": "By transition-state theory, at kT/h over the highest in free energy of the top and the two sides, with no tunnelling, diffusion or count of equivalent paths. Where two fragments meet, a constant is per site, and is to be multiplied by both coverages. The adsorbate's atoms vibrate harmonically on a rigid slab, with imaginary modes and those under 50 cm⁻¹ raised to that, which understates the entropy of what is loosely bound.", "°C": [200, 300, 400], "forward": {"rev-vdW-DF2_zero_point_change_to_the_top_eV": -0.12, "rev-vdW-DF2_prefactor_over_the_top_at_300_°C_per_s": "9.1e+12", "log10_rate_constant_per_s": {"rev-vdW-DF2": [-0.5, 1.9, 3.6], "r²SCAN+rVV10": [-1.1, 1.4, 3.1], "optB88-vdW": [-1.0, 1.5, 3.2], "RPBE": [0.1, 2.4, 4.0], "range": [1.2, 1.0, 0.9], "range_without_RPBE": [0.6, 0.5, 0.5]}}, "backward": {"rev-vdW-DF2_zero_point_change_to_the_top_eV": -0.15, "rev-vdW-DF2_prefactor_over_the_top_at_300_°C_per_s": "2.5e+12", "log10_rate_constant_per_s": {"rev-vdW-DF2": [2.4, 4.1, 5.4], "r²SCAN+rVV10": [1.6, 3.5, 4.8], "optB88-vdW": [1.4, 3.3, 4.7], "RPBE": [1.2, 3.1, 4.5], "range": [1.2, 1.0, 0.9], "range_without_RPBE": [1.0, 0.8, 0.7]}}}, "in_rev-vdW-DF2": {"apart": {"CHCCH*": "C to 2 Mo; C to 3 Mo (×2); H to 1 Mo", "O*": "O to 3 Mo", "CHCC*": "C to 3 Mo (×2); C to 2 Mo", "OH*": "O to 2 Mo"}, "along_the_path": {"before": {"eV_against_the_top_on_the_structures_mesh": -0.98, "parting_C1–H2_Å": 1.09, "forming_H2–O6_Å": 2.4, "bonded": "C to 3 Mo (×3); O to 2 Mo"}, "top": {"eV_against_the_top_on_the_structures_mesh": 0.0, "parting_C1–H2_Å": 1.46, "forming_H2–O6_Å": 1.2, "bonded": "C to 3 Mo (×3); O to 2 Mo"}, "after": {"eV_against_the_top_on_the_structures_mesh": -0.33, "parting_C1–H2_Å": 2.73, "forming_H2–O6_Å": 0.98, "bonded": "C to 3 Mo (×3); O to 2 Mo"}}, "at_the_top": {"bonds_to_the_slab_Å": {"C1–Mo(s)": [2.21, 2.25, 2.26], "C3–Mo(s)": [2.16, 2.2, 2.38], "C4–Mo(s)": [2.22, 2.27, 2.33], "O6–Mo(s)": [2.03, 2.06]}, "own_bonds_Å": {"C1–C3": 1.4, "C3–C4": 1.43, "C4–H5": 1.1, "H2–O6": 1.2}, "bader_charge_e": -2.39, "bader_charges_e": {"C1": -0.72, "H2": 0.46, "C3": -0.52, "C4": -0.59, "H5": 0.07, "O6": -1.09}, "work_function_eV": {"clean": 4.45, "with_it": 4.57}, "d_band_centre_of_the_bonded_atoms_when_clean_eV": -0.18, "largest_move_of_a_slab_atom_Å": 0.15, "wavenumbers_cm-1": "1415i 237 284 297 325 339 373 449 469 531 570 658 918 957 1105 1175 1320 2945", "structure_Å": "C1 0.00 0.00 0.48; H2 -0.86 -0.97 1.17; C3 0.88 1.01 0.91; C4 0.87 2.39 1.28; H5 0.35 2.68 2.20; O6 -1.64 -1.85 1.40; Mo(s) -1.08 -0.59 -1.39; Mo(s) -0.26 1.91 -0.70; Mo(s) 1.86 -0.12 -0.71; Mo(s) 2.72 2.24 0.06; Mo(s) 0.82 4.31 0.05; Mo(s) -1.11 -3.32 0.06; Mo(s) -3.14 -1.44 0.10"}}, "run_times": ["a search for a fragment's poses with the learned potential PET-MAD (71 atoms): 284 s on 16 vCPUs (AMD EPYC).", "a search for a step's saddles with the learned potential PET-MAD (72 atoms): 262 s on 16 vCPUs (Intel Xeon).", "rev-vdW-DF2 search for a saddle and its ends in our DFT code, with the learned potential PET-MAD choosing the steps (72 atoms): 460 s on 16 vCPUs (AMD EPYC).", "rev-vdW-DF2 relaxation of a slab in our DFT code (66 atoms): 29 s on 16 vCPUs (AMD EPYC).", "rev-vdW-DF2 single point on a slab in our DFT code, with a search for lower electronic states, 3 runs (66 to 72 atoms): 15 to 535 s each on 16 vCPUs (AMD EPYC, Intel Xeon).", "r²SCAN+rVV10 single point on a slab in our DFT code, with a search for lower electronic states, 2 runs (66 to 72 atoms): 109 to 414 s each on 16 vCPUs (AMD EPYC, Intel Xeon).", "optB88-vdW single point on a slab in our DFT code, with a search for lower electronic states, 2 runs (66 to 72 atoms): 31 to 58 s each on 16 vCPUs (AMD EPYC).", "RPBE single point on a slab in our DFT code, with a search for lower electronic states, 2 runs (66 to 72 atoms): 29 to 44 s each on 16 vCPUs (AMD EPYC).", "searches for saddles and their ends with a learned potential, and not DFT (72 atoms): 17 s on one shared H100.", "rev-vdW-DF2 force constants of an adsorbate by finite differences in our DFT code (72 atoms): 1,702 s on 16 vCPUs (Intel Xeon)."]}